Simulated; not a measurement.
{"molecule": "Fe(CO)2", "what": "How dicarbonyliron ionises, takes up an electron and breaks into ions, in the gas", "formula": "C2FeO2", "ligands": {"CO": "carbonyl"}, "about": "Each species is calculated as one molecule in vacuum, in its lowest form found. Molecules are chosen to fill series, and some have never been made.", "series": ["The ions of M(CO)2, in the gas", "The ions of Fe(CO)L (L neutral), in the gas", "The ions of FeL2 (L neutral), in the gas", "The ions of FeHₙ(CO)2, in the gas", "The ions of FeFₙ(CO)2, in the gas", "The ions of FeClₙ(CO)2, in the gas", "The ions of FeBrₙ(CO)2, in the gas", "The ions of FeIₙ(CO)2, in the gas", "The ions of Fe(CO)ₙ, in the gas", "The ions of Fe(CO)2(NO)ₙ, in the gas", "Ions by the loss of CO from M(CO)2, in the gas", "Ions by the loss of CO from Fe(CO)L (L neutral), in the gas", "Ions by the loss of L from Fe(CO)L (L neutral), in the gas", "Ions by the loss of L from FeL2 (L neutral), in the gas", "Ions by the loss of CO from FeHₙ(CO)2, in the gas", "Ions by the loss of CO from FeFₙ(CO)2, in the gas", "Ions by the loss of CO from FeClₙ(CO)2, in the gas", "Ions by the loss of CO from FeBrₙ(CO)2, in the gas", "Ions by the loss of CO from FeIₙ(CO)2, in the gas", "Ions by the loss of CO from Fe(CO)ₙ, in the gas", "Ions by the loss of CO from Fe(CO)2(NO)ₙ, in the gas"], "method": {"program": "PySCF 2.15.1, with density fitting. Our own code converges most of its orbitals, by direct minimisation, moves the atoms, and does some of its sums in a faster order.", "structures": "Relaxed in ωB97X-D3(BJ) and def2-TZVP (def2-SVP on C and H past 12 atoms), with core potentials beyond Kr, and with diffuse s and p functions for an anion. Differences of its forces gave the harmonic vibrations. Hirshfeld's charges and spins rest on spherical, spin-restricted Hartree–Fock atoms in their ground configurations, with fractional fillings.", "search": "A neutral's shapes, conformers and spins were searched with the learned potential OrbMol-v2, and then with DFT. Each ion was relaxed in its likely spins, first in def2-SVP, from the neutral's structure, from forms that the potential proposed and, with up to 8 atoms, from stretched and bent ones. It's the lowest form that any start reached, even if its bonds changed. Other isomers weren't searched for, and may lie lower.", "energies": "Differences of single points on those structures, with all electrons and scalar relativity (X2C), in x2c-TZVPPall with diffuse s, p and d functions (on H, x2c-TZVPall with a diffuse s). Each electronic state is the lowest found in ωB97X-D3(BJ), and the other methods start from it. Open shells are unrestricted, and so is a singlet where that was found to lower it. The main method is ωB97M-V, whose VV10 term is added after convergence, and B2GP-PLYP is a double hybrid. Each species has the spin that is lowest in ωB97M-V, unless all three other functionals put another lower. PBE0, and r²SCAN more so, tend to spread a hole or an extra electron too widely, which makes such ions too stable. An anion counts only if it holds its electron, in ωB97M-V and at its own structure, since the energy of one that doesn't depends on the basis.", "CCSD(T)": "On BHandHLYP's determinant of the same state, in x2c-QZVPPall with diffuse s to f functions (on H, x2c-TZVPPall with diffuse s and p). The empty orbitals are cut to the natural ones with fillings over about 10⁻⁴, and MP2 adds the rest. The valence is correlated, with the outer core of groups 1 to 12 and the filled d shell of groups 13 and 14. It isn't extrapolated to a complete basis.", "shared_terms": "Every method's value includes the same spin–orbit shift, from two-component X2C with Boettger's screening, in a split-valence basis, with 30% exact and 70% non-collinear Slater exchange, whose spin part is scaled where a transition metal's spin would otherwise change. In tests that scaling itself lowered a state by up to 0.14 eV (2% of an ionisation energy), and which states had it isn't recorded. The shift can also miss much of a degenerate level's lowering, which matters most in small radicals of heavy metals. Adiabatic values and thresholds are for 0 K, with the same unscaled zero-point energies. Vertical ones have none. An affinity is positive where the anion lies below the neutral.", "neutrals_whose_search_was_refined_in_PBE0-D3(BJ)_in_dft": ["Fe(CO)2", "CO"]}, "checks_against_measurements": ["On 24 measured vertical ionisation energies of transition metals' compounds (d⁰ and d¹⁰ halides and oxides, metallocenes and two carbonyls), ωB97M-V is off by a mean of 0.22 eV (2.3%), which passes the limit of 5% that was set beforehand, as do its trends. It had no case like this one, so this counts as unchecked.", "On 23 measured adiabatic ionisation energies of transition metals' compounds (small oxides, carbonyls, Cp compounds and three monofluorides), ωB97M-V is off by a mean of 0.22 eV (2.9%), which passes the limit of 5% that was set beforehand, as do its trends. Its mean signed error is -1.8%, and its largest is 0.68 eV. Its differences between related molecules are 16% off, and 37 of the 38 that are clearly not zero have the right sign. The other methods' mean errors are PBE0-D3(BJ) 2.4% on 23, r²SCAN-D4 2.7% on 23, B2GP-PLYP-D3(BJ) 7.1% on 23, CCSD(T) 1.7% on 14.", "On 36 measured adiabatic electron affinities of transition metals' compounds (mostly oxides and carbonyls, with only two halides), ωB97M-V is off by a mean of 0.20 eV (9.8%), which passes the limit of 12% that was set beforehand, as do its trends. It had no case like this one, so this counts as unchecked.", "On 14 measured vertical detachment energies (two thirds of them of metal halides' closed-shell anions), ωB97M-V is off by a mean of 0.13 eV (2.7%), but that is too few to judge. It gave no value for 1 more. Its mean signed error is -2.0%, and its largest is 0.22 eV. Its differences between related molecules are 17% off, and 5 of the 5 that are clearly not zero have the right sign. The other methods' mean errors are PBE0-D3(BJ) 11.1% on 14, r²SCAN-D4 15.0% on 14, B2GP-PLYP-D3(BJ) 5.4% on 14, CCSD(T) 1.2% on 14.", "On 16 measured thresholds of dissociative ionisation (of halomethanes, three hydrides and three carbonyls), ωB97M-V is off by a mean of 0.25 eV (2.1%), which passes the limit of 3% that was set beforehand, as do its trends. It had no case like this one, so this counts as unchecked.", "Vertical affinities and the other thresholds have no check of their own."], "check_of_the_search": "120 of these molecules, of up to 25 atoms, were drawn at random and calculated again from other starts, with twice the search. Of 63 main-group ones, 59 kept their ionisation energies and adiabatic affinity within 0.05 eV (about 0.5% of an ionisation energy), and in 1 a value changed by over 0.2 eV or only one search found the ion. Of 57 with a transition metal, 54 kept their ionisation energies and adiabatic affinity within 0.05 eV (about 0.5% of an ionisation energy), and in none a value changed by over 0.2 eV or only one search found the ion.", "check_in_a_second_code": "Psi4 1.11 repeated ωB97M-V's single points for 56 small molecules drawn at random, from its own first guess and with no search for the electronic state. Of 99 adiabatic ionisation energies and affinities, 88 agree within 0.02 eV (about 0.2% of an ionisation energy, or 1% of an affinity), and 9 differ by over 0.1 eV. In 8 of those Psi4's total energies are the higher, as they would be if it stopped in a higher state. The median difference is 0.3 meV. ", "doubts": ["Some of these results are doubtful; see the notes after them."], "ionisation": {"vertical_ionisation_energy": {"eV": {"ωB97M-V": 6.58, "PBE0-D3(BJ)": 6.55, "r²SCAN-D4": 6.66, "B2GP-PLYP-D3(BJ)": 6.94, "CCSD(T)": 6.75}, "agreement": "They agree on its sign, and span 0.39 eV (6% of ωB97M-V's).", "of_which_eV": {"spin–orbit": 0.0}}, "adiabatic_ionisation_energy": {"eV": {"ωB97M-V": 6.28, "PBE0-D3(BJ)": 6.41, "r²SCAN-D4": 6.64, "B2GP-PLYP-D3(BJ)": 6.83, "CCSD(T)": 6.65}, "agreement": "They agree on its sign, and span 0.55 eV (9% of ωB97M-V's).", "of_which_eV": {"zero-point": 0.01, "spin–orbit": 0.0}}, "the_ion's_relaxation_from_the_neutral's_structure_in_ωB97M-V_eV": -0.3, "the_orbital_that_is_emptied_in_ωB97M-V": {"percent_on": {"Fe 3d": 59, "Fe 4s": 40}, "rms_radius_Å": 1.4, "without_that_electron_it_is_a": "quartet"}}, "attachment": {"vertical_electron_affinity": {"eV": {"ωB97M-V": 0.74, "PBE0-D3(BJ)": 0.89, "r²SCAN-D4": 1.04, "B2GP-PLYP-D3(BJ)": -0.07, "CCSD(T)": 0.66}, "agreement": "They disagree on its sign, and span 1.11 eV (150% of ωB97M-V's).", "of_which_eV": {"spin–orbit": 0.0}}, "adiabatic_electron_affinity": {"eV": {"ωB97M-V": 0.87, "PBE0-D3(BJ)": 1.03, "r²SCAN-D4": 1.23, "B2GP-PLYP-D3(BJ)": 0.15, "CCSD(T)": 0.84}, "agreement": "They agree on its sign, and span 1.08 eV (124% of ωB97M-V's).", "of_which_eV": {"zero-point": 0.02, "spin–orbit": 0.0}}, "anion's_vertical_detachment_energy": {"eV": {"ωB97M-V": 1.02, "PBE0-D3(BJ)": 1.14, "r²SCAN-D4": 0.99, "B2GP-PLYP-D3(BJ)": 0.21, "CCSD(T)": 0.9}, "agreement": "They agree on its sign, and span 0.93 eV (91% of ωB97M-V's).", "of_which_eV": {"spin–orbit": 0.0}}, "the_ion's_relaxation_from_the_neutral's_structure_in_ωB97M-V_eV": -0.11, "the_extra_electron's_orbital_in_the_relaxed_anion_in_ωB97M-V": {"percent_on": {"C 2p": 64, "O 2p": 22, "beyond the free atoms' filled and partly filled shells": 14}, "rms_radius_Å": 2.4, "without_that_electron_it_is_a": "triplet"}}, "breaking": {"a_threshold_is": "The least energy that an electron has to bring, for two parts at rest in their lowest forms. An ion can appear later than that, since no barrier or rate of breaking is calculated, and attachment happens only at the molecule's resonances, which aren't calculated either. A negative threshold means that the step gives out energy. To break a bond into neutrals or an ion pair, an electron usually has to excite the molecule first, which can take several eV more than the energy given. Only the breaks that are listed were calculated, and another, such as one within a ligand or the loss of H2 or HX, may need less.", "breaks": [{"parts": [{"species": "Fe(CO)", "name": "carbonyliron", "spins": {"Fe(CO)": "quintet", "Fe(CO)⁺": "quartet", "Fe(CO)⁻": "quartet"}, "in_ωB97M-V_eV": {"adiabatic ionisation energy": 6.3, "adiabatic electron affinity": 0.97}}, {"species": "CO", "name": "carbon monoxide", "spins": {"CO": "singlet", "CO⁺": "doublet"}, "in_ωB97M-V_eV": {"adiabatic ionisation energy": 14.21}, "notes": ["No form of CO⁻ was found that holds its electron and lies less than 1 eV above CO, in ωB97X-D3(BJ) and without zero-point energy."]}], "thresholds": [{"bond dissociation energy at 0 K": "Fe(CO)2 → Fe(CO) + CO", "eV": {"ωB97M-V": 1.45, "PBE0-D3(BJ)": 1.44, "r²SCAN-D4": 1.54, "B2GP-PLYP-D3(BJ)": 1.91, "CCSD(T)": 1.65}, "agreement": "They agree on its sign, and span 0.47 eV (32% of ωB97M-V's).", "of_which_eV": {"zero-point": -0.1, "spin–orbit": 0.0}}, {"dissociative ionisation": "e⁻ + Fe(CO)2 → Fe(CO)⁺ + CO + 2 e⁻", "eV": {"ωB97M-V": 7.75, "PBE0-D3(BJ)": 8.15, "r²SCAN-D4": 8.6, "B2GP-PLYP-D3(BJ)": 8.51, "CCSD(T)": 8.35}, "agreement": "They agree on its sign, and span 0.85 eV (11% of ωB97M-V's).", "of_which_eV": {"zero-point": -0.08, "spin–orbit": 0.0}, "dissociation_energy_of_Fe(CO)2⁺_into_these_in_ωB97M-V_eV": 1.47}, {"dissociative ionisation": "e⁻ + Fe(CO)2 → Fe(CO) + CO⁺ + 2 e⁻", "eV": {"ωB97M-V": 15.67, "PBE0-D3(BJ)": 15.42, "r²SCAN-D4": 15.37, "B2GP-PLYP-D3(BJ)": 15.93, "CCSD(T)": 15.65}, "agreement": "They agree on its sign, and span 0.56 eV (4% of ωB97M-V's).", "of_which_eV": {"zero-point": -0.09, "spin–orbit": 0.0}, "dissociation_energy_of_Fe(CO)2⁺_into_these_in_ωB97M-V_eV": 9.39}, {"dissociative attachment": "e⁻ + Fe(CO)2 → Fe(CO)⁻ + CO", "eV": {"ωB97M-V": 0.48, "PBE0-D3(BJ)": 0.6, "r²SCAN-D4": 0.64, "B2GP-PLYP-D3(BJ)": 1.18, "CCSD(T)": 0.45}, "agreement": "They agree on its sign, and span 0.73 eV (152% of ωB97M-V's).", "of_which_eV": {"zero-point": -0.1, "spin–orbit": 0.0}, "dissociation_energy_of_Fe(CO)2⁻_into_these_in_ωB97M-V_eV": 1.35}, {"ion pair": "e⁻ + Fe(CO)2 → Fe(CO)⁻ + CO⁺ + e⁻", "eV": {"ωB97M-V": 14.7, "PBE0-D3(BJ)": 14.58, "r²SCAN-D4": 14.48, "B2GP-PLYP-D3(BJ)": 15.21, "CCSD(T)": 14.45}, "agreement": "They agree on its sign, and span 0.76 eV (5% of ωB97M-V's).", "of_which_eV": {"zero-point": -0.09, "spin–orbit": 0.0}}]}], "notes": ["In ωB97M-V the lowest dissociative ionisation here is e⁻ + Fe(CO)2 → Fe(CO)⁺ + CO + 2 e⁻, at 7.75 eV. It's the lowest in the other methods too."]}, "structures": [{"species": "Fe(CO)2", "spin": "triplet", "⟨S²⟩_in_ωB97M-V": 2.1, "spins_relaxed": ["singlet", "triplet"], "in_ωB97X-D3(BJ)": {"parts": [{"part": "Fe", "count": 1, "Hirshfeld_charge_e": 0.05, "Hirshfeld_spin": 2.21}, {"part": "CO", "count": 2, "distances_Å": {"Fe–C": 1.826}, "Hirshfeld_charge_e": -0.02, "Hirshfeld_spin": -0.11}], "angles_degrees": {"C–Fe–C": [180]}, "zero_point_energy_eV": 0.416, "harmonic_wavenumbers_cm⁻¹": "71 72 311 313 393 395 428 460 2073 2192", "atoms_Å": "Fe 0.000 0.000 0.000; C -0.845 1.036 1.243; O -1.372 1.682 2.018; C 0.845 -1.040 -1.240; O 1.371 -1.688 -2.013"}}, {"species": "Fe(CO)2⁺", "spin": "quartet", "⟨S²⟩_in_ωB97M-V": 3.78, "spins_relaxed": ["doublet", "quartet", "sextet"], "starts_relaxed": {"by the learned potential": 20, "by DFT": 6}, "in_ωB97X-D3(BJ)": {"parts": [{"part": "Fe", "count": 1, "Hirshfeld_charge_e": 0.56, "Hirshfeld_spin": 3.02}, {"part": "CO", "count": 2, "distances_Å": {"Fe–C": 1.97}, "Hirshfeld_charge_e": 0.22, "Hirshfeld_spin": -0.01}], "angles_degrees": {"C–Fe–C": [180]}, "zero_point_energy_eV": 0.423, "harmonic_wavenumbers_cm⁻¹": "76 78 289 291 304 361 414 416 2276 2311", "atoms_Å": "Fe 0.000 0.000 0.000; C -0.910 1.115 1.344; O -1.427 1.749 2.107; C 0.910 -1.115 -1.344; O 1.427 -1.749 -2.107"}}, {"species": "Fe(CO)2⁻", "spin": "doublet", "⟨S²⟩_in_ωB97M-V": 2.08, "spins_relaxed": ["doublet", "quartet"], "electronic_energies_of_other_low_spins_over_this_one_eV": {"quartet": {"ωB97M-V": 0.3, "PBE0-D3(BJ)": 0.05, "r²SCAN-D4": -0.31, "B2GP-PLYP-D3(BJ)": 0.12, "note": "This is a mixture of spins (⟨S²⟩ is 4.25 in ωB97M-V), so the pure quartet's gap may differ much."}}, "starts_relaxed": {"by the learned potential": 24, "by DFT": 8}, "in_ωB97X-D3(BJ)": {"parts": [{"part": "Fe", "count": 1, "Hirshfeld_charge_e": -0.2, "Hirshfeld_spin": 2.14}, {"part": "CO", "count": 2, "distances_Å": {"Fe–C": 1.809}, "Hirshfeld_charge_e": -0.4, "Hirshfeld_spin": -0.57}], "angles_degrees": {"C–Fe–C": [180]}, "zero_point_energy_eV": 0.399, "harmonic_wavenumbers_cm⁻¹": "71 74 322 390 431 433 450 457 1877 1930", "atoms_Å": "Fe 0.000 0.000 0.000; C -0.833 1.039 1.224; O -1.374 1.714 2.019; C 0.832 -1.040 -1.223; O 1.373 -1.715 -2.019"}}], "notes_on_the_results": {"doubts": ["ωB97M-V is 0.59 eV from CCSD(T) for e⁻ + Fe(CO)2 → Fe(CO)⁺ + CO + 2 e⁻ (and over 0.35 eV for the adiabatic ionisation energy), so the main value is unsure.", "CCSD(T) is unsure, since its triples move it by 0.94 eV for e⁻ + Fe(CO)2 → Fe(CO)⁺ + CO + 2 e⁻ (and over 0.6 eV for the vertical ionisation energy, the adiabatic ionisation energy and 2 more thresholds).", "The double hybrid lies 0.81 eV outside the other functionals' range for the vertical electron affinity (and over 0.6 eV for the adiabatic electron affinity and the anion's vertical detachment energy). Either side may be wrong, as where one determinant describes a species badly.", "In the reference determinant of CCSD(T), Fe(CO)2 is a mixture of spins (⟨S²⟩ is 2.26, against 2.00 for a pure triplet), which makes CCSD(T) and B2GP-PLYP-D3(BJ) less sure.", "The methods disagree on the spin of Fe(CO)2⁻: the quartet is lower in r²SCAN-D4, by up to 0.31 eV. The relaxed Fe(CO)2⁻ is taken as the doublet in every method.", "In ωB97M-V, Fe(CO)2⁻ is a mixture of spins (⟨S²⟩ is 2.08, against 0.75 for a pure doublet), and no energy is corrected for that.", "The methods disagree on the spin of Fe(CO): the triplet is lower in ωB97M-V, by up to 0.18 eV. The relaxed Fe(CO) is taken as the quintet in every method.", "The methods disagree on the spin of Fe(CO): in CCSD(T) the triplet, at the anion's structure, is 0.06 eV below the relaxed quintet that is given, in electronic energy.", "In ωB97M-V, Fe(CO)⁻ is a mixture of spins (⟨S²⟩ is 4.17, against 3.75 for a pure quartet), and no energy is corrected for that.", "In ωB97M-V, Fe(CO)2⁻ at the neutral's structure is a mixture of spins (⟨S²⟩ is 2.06, against 0.75 for a pure doublet), and no energy is corrected for that.", "In the reference determinant of CCSD(T), Fe(CO)2 at the anion's structure is a mixture of spins (⟨S²⟩ is 2.27, against 2.00 for a pure triplet), which makes CCSD(T) and B2GP-PLYP-D3(BJ) less sure.", "In r²SCAN-D4, Fe(CO)2 at the anion's structure slid away from the electronic state that it started in.", "In r²SCAN-D4 the adiabatic affinity is above the vertical detachment energy, by up to 0.22 eV in electronic energy, which a method's own lowest structures and states couldn't give. These are single points on ωB97X-D3(BJ)'s, so at least one of the two values is poor there."]}, "run_times": ["ωB97X-D3(BJ) relaxations of a neutral species, with its vibrations, and its single points in four functionals and with spin–orbit coupling, and its ions at that structure, its Hartree–Fock orbitals and its dipole in small fields, in PySCF, 3 runs (2 to 5 atoms): 21 to 903 s each on 4 vCPUs (AMD EPYC).", "CCSD(T) in a quadruple-zeta basis, in PySCF, 6 runs (5 atoms): 392 to 884 s each on 16 vCPUs (AMD EPYC).", "search over the ions' shapes, conformers and spins, with the learned potential OrbMol-v2, 2 runs (3 to 5 atoms): 19 to 21 s each on 4 vCPUs (AMD EPYC).", "ωB97X-D3(BJ) relaxations of a cation, with its vibrations, and its single points in four functionals and with spin–orbit coupling, in PySCF, 3 runs (2 to 5 atoms): 26 to 600 s each on 4 vCPUs (AMD EPYC, Intel Xeon).", "ωB97X-D3(BJ) relaxations of an anion, with its vibrations, and its single points in four functionals and with spin–orbit coupling, in PySCF, 2 runs (3 to 5 atoms): 541 to 988 s each on 4 vCPUs (AMD EPYC).", "search over shapes, conformers and spins, with the learned potential OrbMol-v2 (3 atoms): 19 s on 4 vCPUs (AMD EPYC).", "CCSD(T) in a quadruple-zeta basis, in PySCF, 3 runs (3 atoms): 184 to 421 s each on 8 vCPUs (AMD EPYC).", "CCSD(T) in a quadruple-zeta basis, in PySCF, 2 runs (2 atoms): 7 to 11 s each on 4 vCPUs (AMD EPYC).", "ωB97X-D3(BJ) relaxations of an anion, in PySCF (2 atoms): 14 s on 4 vCPUs (AMD EPYC)."]}